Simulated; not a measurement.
{"formula": "Ba2SnBiSb", "space_group": "Pmmn", "property": "Mössbauer parameters", "of": {"nucleus": "121Sb"}, "method": {"name": "r²SCAN+rVV10", "program": "dft", "known_error": "In our tests its isomer shifts missed 16 measured ones by 0.5 mm/s on average, and its quadrupole couplings missed 83 measured ones of various elements, three of them Sb's, by 10% in the median."}, "notes": ["The parameters are for atoms at rest. Velocities are for the γ ray of 37.13 keV. The coupling is eQVzz, for the ground level's tabulated quadrupole moment Q of −543 mb (Stone, IAEA, INDC(NDS)-0833, 2021).", "The isomer shift is against InSb, from the density at the nucleus by a straight line that is fitted to the measured shifts of 16 sites. In our tests that line put InSb itself at +0.47 mm/s, and not at zero. How well it ranks similar crystals hasn't been tested.", "Spin–orbit coupling is left out, which can move the gradients at and beside Sn, Bi and Sb. In our tests it moved some heavy elements' by next to nothing, and Bi's in Bi₂Se₃ by over half."], "values": {"sites": {"Sb": {"isomer_shift_mm_per_s": -0.24, "quadrupole_coupling_mm_per_s": -14.71, "Vzz_1e21_V_per_m2": 33.5, "asymmetry": 0.47, "Vzz_axis": "along c (towards a neighbouring Sn)"}}}, "structure": {"origin_choice": 2, "cell": {"a": 4.846, "b": 10.223, "c": 7.413}, "sites": [["Ba", "4e", 0.25, 0.5293, 0.2481], ["Sn", "2a", 0.25, 0.25, 0.5516], ["Bi", "2b", 0.25, 0.75, 0.7095], ["Sb", "2a", 0.25, 0.25, 0.9478]], "relaxed_in": "r²SCAN+rVV10", "starting_structure": "a calculated one from the Alexandria database"}, "ground_state": {"method": "r²SCAN+rVV10", "program": "dft", "energy_above_hull_meV_per_atom": 46, "magnetic_order": "none"}, "notes_on_the_results": {"notes": ["By Löwdin's projections, Sb's valence shell holds 1.60 s and 3.67 p electrons, of which the p orbital along the axis of Vzz holds 0.98 electrons, and the two across it 1.35 each on average. These counts move charge from anions to cations, so they compare only between sites with like neighbours, and to about 0.03 electron. In our tests such counts followed large changes of a gradient, but not always those of about 10%. In a few test crystals an s electron was worth about −19 mm/s of shift, and a p electron +1."]}, "run_times": {"this_property": ["r²SCAN+rVV10 single point with electric field gradients, 2 runs (10 atoms): 18 s (540 k-points) and 28 s (1,092 k-points) on 16 vCPUs (AMD EPYC).", "r²SCAN+rVV10 single point (10 atoms, 240 k-points): 15 s on 16 vCPUs (AMD EPYC).", "Together these used 16 vCPU-minutes."]}}